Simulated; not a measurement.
{"formula": "BiF3", "space_group": "Pnma", "property": "Bader charges", "method": {"name": "r²SCAN, with Bader's analysis of the density", "program": "our DFT code", "known_error": "In our tests on over 100 crystals, our DFT code's and VASP's mean charges of an element differed by 0.01 e in the median, and by about 0.3 e at most, in perchlorates, where our DFT code's match a calculation with all the electrons."}, "notes": ["A Bader charge is not an oxidation state: in a salt it's usually smaller, and in an alloy it also counts how the atoms share the space.", "Our own script averages the atoms' charges, and gives any maximum of the density on a bond between two like atoms of a non-metal or metalloid to those atoms.", "The values leave out spin–orbit coupling.", "The remaining notes are on the crystal's structure and ground state.", "Without spin–orbit coupling, the gap in r²SCAN of a compound of Pb, Bi or Po can be far wider than the real one, as it is in PbTe and Bi₂Te₃.", "With spin–orbit coupling a gap in r²SCAN is usually too narrow, so it needn't be nearer the real one than the gap without."], "structure": {"cell": {"a": 6.552, "b": 7.051, "c": 4.814}, "sites": [["Bi", "4c", 0.1368, 0.25, 0.0355], ["F", "4c", 0.4635, 0.25, 0.876], ["F", "8d", 0.1641, 0.5594, 0.8593]], "relaxed_in": "r²SCAN", "starting_structure": "a calculated one from the Materials Project"}, "values": {"mean_charges_e": {"Bi": 2.31, "F": -0.77}, "mean_basin_volumes_Å3": {"Bi": 15.7, "F": 13.3}}, "ground_state": {"method": "r²SCAN", "program": "our DFT code", "energy_above_hull_meV_per_atom": 0, "magnetic_order": "none"}, "notes_on_the_results": {"notes": ["The remaining notes are on the crystal's structure and ground state.", "Only estimates put some other structures of this formula higher, so one may still be lower. They rest partly on stored DFT results in ABINIT's r²SCAN and our DFT code's r²SCAN+D4, shifted by a fit to the scale of our DFT code's r²SCAN, and partly on structures that a learned potential relaxed, and DFT didn't."]}, "run_times": {"this_property": ["Our DFT code, r²SCAN single point with Bader charges (16 atoms, 200 k-points): 25 s on 4 vCPUs (AMD EPYC)."]}}